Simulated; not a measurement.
{"formula": "Zn2Ge2AsP3", "space_group": "C2", "property": "point defect", "of": {"defect": "Li on Zn's site"}, "method": {"name": "DD-RSH-CAM supercell at one k-point, with the atoms held where r²SCAN left them after a search in PBEsol, and corrected for its size", "program": "VASP 6.6.1, with our DFT code for the band gap and the permittivities, and pydefect 0.10.1 for the correction", "known_error": "Four deep acceptors' levels were 0.4 to 1.2 eV deeper than measured."}, "notes": ["Charges from +1 to −1 were calculated, in a supercell of 48 atoms whose images lie 10.2 Å apart. There, at one mean-value k-point, away from Γ, VASP relaxed nine defect structures with PBEsol, and then, with r²SCAN, the best at each charge that the defect held. A relaxation stops, often at its first step in the second functional, once it is predicted to gain under 4 meV more in the first or 8 meV in the second, and that gain is counted. One that runs out of steps may have up to 50 meV left. The size correction (after Kumagai and Oba) uses a static permittivity of 12.6 to 13.0 by axis.", "Only the nearest neighbours are listed, so longer bonds may be left out.", "A shallow level's depth isn't the hybrid's own, since the model takes its mass and permittivity from the study in r²SCAN.", "The remaining notes are on the crystal's structure and ground state.", "The gap in r²SCAN is typically 20 to 30% too narrow, by our tests."], "caution": "Some of these results are doubtful; see the notes after them.", "structure": {"cell": {"a": 12.142, "b": 5.493, "c": 5.511, "beta": 116.76}, "sites": [["Zn", "4c", 0.1291, 0, 0.8699], ["Ge", "4c", 0.1263, 0.5134, 0.381], ["As", "2a", 0, 0.2564, 0], ["P", "2b", 0, 0.7553, 0.5], ["P", "4c", 0.2501, 0.2594, 0.7441]], "relaxed_in": "r²SCAN", "starting_structure": "a calculated one from the Open Quantum Materials Database"}, "values": {"host_band_gap_eV": 1.8, "stable_charges": [0, -1], "transition_levels": [{"charges": "0/-1", "above_valence_band_eV": 0.02, "below_conduction_band_eV": 1.77, "kind": "shallow acceptor"}]}, "ground_state": {"method": "r²SCAN", "program": "our DFT code", "energy_above_hull_meV_per_atom": 4, "magnetic_order": "none"}, "notes_on_the_results": {"notes": ["VASP then ran DD-RSH-CAM on two of the defect's structures and on the perfect cell, with the atoms held. Those are the states that were stable in r²SCAN or might become so, and the hybrid hasn't tested any other charge. The valence-band top is the perfect cell's highest level, moved by r²SCAN's step from its k-point to the true top, and the gap of 1.8 eV is DD-RSH-CAM's by our DFT code. DD-RSH-CAM's share of exact exchange falls from 100% at short range to 9% at long range, which is the inverse of the crystal's electronic permittivity, and is half way between at 0.4 Å.", "As the Fermi level rises through the gap, the defect's charge goes from 0 to −1. (0/−1) is shallow: no deeper state of its hole was found, and a hydrogen-like model with a calculated band mass of 0.28 free-electron masses binds it by roughly 0.023 eV. No positive state was found to be stable in the gap.", "Counting from the valence-band top, the study from r²SCAN's energies, in HSE06's gap of 1.8 eV, has (0/−1) shallow, about 0.023 eV from the valence-band top by a hydrogen-like model.", "At a charge of −1, it has 3 P at 2.37 Å and 1 As at 2.43 Å, where Zn had 3 P at 2.36 Å and 1 As at 2.44 Å.", "In DD-RSH-CAM some of the charge is in a band at a charge of 0, so that state is left out.", "These further numbers aren't settled. A state at a charge of 0 isn't counted, since some of the charge is in a band. If it is counted, then by DD-RSH-CAM's own states, at 0 and −1, (0/−1) lies 0.10 eV above the valence-band top. The energy of so spread a hole depends on the cell. At its one k-point, the perfect crystal's highest filled level lies 0.22 eV below the valence-band top, and the hole gains up to 0.17 eV by exchange with itself."]}, "run_times": {"this_property": ["Our DFT code, r²SCAN DFPT permittivity and Born charges with their ground state (8 atoms, 96 k-points, 384-point k-mesh for the density and further k-points of its own for the field's response): 55 s on 16 vCPUs (AMD EPYC).", "Our DFT code, RPA@r²SCAN dielectric matrix at one q-point with its ground state (8 atoms, 4 k-points, 685 empty bands, 150 eV screening cutoff): 14 s on 16 vCPUs (AMD EPYC).", "Our DFT code, DD-RSH-CAM single point (8 atoms, 5×5×5 k-mesh): 2.0 min on 16 vCPUs (AMD EPYC).", "Our DFT code, DD-RSH-CAM's screened stand-in single point with band energies (8 atoms, 5×5×5 k-mesh, bands at 4 k-points): 2.0 min on 16 vCPUs (AMD EPYC).", "Our DFT code, r²SCAN single point (8 atoms, 60 k-points): 5 s on 4 vCPUs (AMD EPYC 9R45).", "Our DFT code, HSE06 single point with band energies (8 atoms, 5×5×5 k-mesh, bands at 4 k-points): 97 s on 16 vCPUs (AMD EPYC).", "Our DFT code, r²SCAN single point with band energies (8 atoms, 128 k-points, bands at 4 k-points): 7 s on 4 vCPUs (AMD EPYC 9R45).", "Our DFT code, r²SCAN DFPT Γ-point phonons, permittivity and Born charges with their ground state (8 atoms, 96 k-points, 384-point k-mesh for the density and further k-points of its own for the field's response): 97 s on 16 vCPUs (AMD EPYC).", "pydefect, finite-size charge corrections, 9 runs: 2 to 3 s each on 4 vCPUs (AMD EPYC), summing to 21 s.", "Its runs, timed or not, include those on the perfect crystal, and the semilocal search for the defect's structures."]}}